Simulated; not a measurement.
{"formula": "Cs2NiI4", "space_group": "P4/mmm", "property": "relaxed structure and formation energy", "method": {"name": "r²SCAN+U+rVV10 (U = 2.4 eV on Ni)", "program": "our DFT code", "known_error": "On oxides and halides with a U in our tests, it missed measured formation enthalpies by 0.03 eV per atom and volumes by 2% on average. Its competing phases and elements may have used any of our builds. Put on one zero, their energies agreed within 0.13 meV per atom in nine of ten, but about one magnetic run in fifty ended in another state."}, "notes": ["The values with spin–orbit coupling rest on a further run, with no atom moved and the spins started along c. All the others leave it out. In our tests on six compounds, our DFT code and VASP differed by 0.01 eV per atom on average in the coupling's effect on the formation energy.", "The hull is built from a list of measured and predicted phases of these elements, in the same method. Most of those were relaxed by a learned potential and then loosely by DFT, which in a few left the potential's cell as it was.", "The energies of the metals with a U, and of O₂, F₂ and Cl₂, each have a shift that is fitted to measured formation enthalpies.", "The formation energy is relative to bcc Cs, Ni's fitted energy and solid I₂.", "Its gap is called direct or indirect in the zone of the magnetic cell, which is twice as large as the crystal's primitive cell and folds its bands.", "In our tests on five chlorides and bromides, the gap in r²SCAN with a U was up to 1.5 eV too narrow.", "r²SCAN+U+rVV10 can choose the wrong magnetic order, or give one to a crystal that really has none."], "caution": "Some of these results are doubtful; see the notes after them.", "structure": {"cell": {"a": 8.44, "c": 4.921}, "sites": [["Cs", "2e", 0, 0.5, 0.5], ["Ni", "1a", 0, 0, 0], ["I", "4j", 0.225, 0.225, 0]], "relaxed_in": "r²SCAN+U+rVV10 (U = 2.4 eV on Ni)", "before_relaxation": {"source": "a calculated one, made by putting other elements into a structure from the Materials Project or the Crystallography Open Database and relaxing it with the learned potential PET-OMat", "space_group": "P4/mmm", "cell": {"a": 8.335, "c": 5.297}, "sites": [["Cs", "2e", 0, 0.5, 0.5], ["Ni", "1a", 0, 0, 0], ["I", "4j", 0.2168, 0.2168, 0]]}}, "values": {"formation_energy_eV_per_atom": -1.014, "energy_above_hull_meV_per_atom": 138, "band_gap_eV": 1.38, "gap_is_direct": false, "least_direct_gap_eV": 1.39, "density_g_per_cm3": 3.94, "volume_Å3_per_atom": 50.07, "magnetic_order": "antiferromagnetic", "kind_of_order_is_decided_in_this_method": true, "net_moment_μB_per_formula_unit": 0.0, "formation_energy_with_spin_orbit_eV_per_atom": -1.001, "band_gap_with_spin_orbit_eV": 1.33, "dimensions_of_bonding": 3, "is_polar": false, "nearest_neighbours_Å": {"Ni–I": 2.69, "Cs–I": 3.88}, "neighbours": {"Cs": "8 I at 3.88 Å [distorted CsI₈ cube]", "Ni": "4 I at 2.69 Å [NiI₄ square]", "I": "1 Ni at 2.69 Å and 4 Cs at 3.88 Å"}, "lowest_mixture_of_other_formulas": [{"formula": "CsNiI3", "space_group": "P6_3/mmc", "share_of_atoms": 0.714, "formation_energy_eV_per_atom": -0.891}, {"formula": "CsI", "space_group": "Pm-3m", "share_of_atoms": 0.286, "formation_energy_eV_per_atom": -1.802, "structure_is_from": "the Materials Project"}], "energy_above_that_mixture_meV_per_atom": 138}, "notes_on_the_results": {"notes": ["A learned potential took the first steps in at least one of the crystal's relaxations, and DFT finished the one that gave this structure. No distortion of lower symmetry was looked for, except any that an order of spins or orbitals brings, so the crystal may be unstable against one.", "Another structure of this formula, one from OQMD in space group P2_1/m, lies 117 meV per atom below the crystal. That structure has a formation energy of −1.131 eV per atom and 44.5 Å³ per atom, and is listed with 14 atoms in its primitive cell. On its own mesh of k-points, that structure's gap is 1.6 eV in r²SCAN+U+rVV10 (a full calculation may find another magnetic order, and a gap that differs by about 1 eV).", "Occupations of the d shells' natural orbitals, out of 1 for each spin, with U = 2.4 eV on Ni: Ni, majority 1.00 × 5 and minority 1.00 × 3, 0.40, 0.02.", "The electrons with a U may settle in several states, and this is the lowest that a search found in this cell."]}, "run_times": {"relaxation_and_ground_state": ["Our DFT code, r²SCAN+U+rVV10 single point, 27 runs: from 8 s (7 atoms, 16 k-points, light settings) to 61 s (14 atoms, 36 k-points, spin-polarised, light settings) on 4 vCPUs (Intel Xeon), summing to 14 min.", "Our DFT code, r²SCAN+U+rVV10 single point, 3 runs (14 atoms, spin-polarised, light settings): from 14 s (36 k-points) to 16 s (24 k-points) on 16 vCPUs (Intel Xeon), summing to 44 s.", "Our DFT code, r²SCAN+U+rVV10 relaxation, 3 runs (7 atoms, 24 k-points): from 21 s (spin-polarised, 2 steps) to 47 s (spin-polarised, 7 steps) on 4 vCPUs (Intel Xeon), summing to 95 s.", "Our DFT code, r²SCAN+U+rVV10 relaxation, 7 runs: from 11 s (7 atoms, 128 k-points, 2 steps) to 38 s (14 atoms, 72 k-points, spin-polarised, 2 steps) on 16 vCPUs (Intel Xeon), summing to 2.8 min.", "Our DFT code, r²SCAN+U+rVV10 search for the lowest filling of the orbitals (14 atoms, 4 k-points, spin-polarised, light settings): 68 s on 4 vCPUs (Intel Xeon).", "Our DFT code, r²SCAN+U+rVV10 search for the lowest filling of the orbitals (14 atoms, 4 k-points, spin-polarised, light settings): 23 s on 16 vCPUs (Intel Xeon).", "Our DFT code, r²SCAN+U+rVV10 single point, 27 runs (spin-polarised): from 6 s (7 atoms, 48 k-points, light settings) to 55 s (14 atoms, 36 k-points, light settings) on 16 vCPUs (Intel Xeon), summing to 5.6 min.", "Our DFT code, r²SCAN+U+rVV10 relaxation, 10 runs (spin-polarised): from 12 s (7 atoms, 24 k-points, 2 steps) to 2.1 min (14 atoms, 3×3×3 k-mesh, 2 steps) on 16 vCPUs (Intel Xeon), summing to 6.1 min.", "Our DFT code, r²SCAN+U+rVV10 single point with band energies, 3 runs (14 atoms, spin-polarised): from 14 s (2×2×2 k-mesh, bands at 10 k-points) to 78 s (4×4×4 k-mesh, bands at 25 k-points) on 16 vCPUs (Intel Xeon), summing to 1.9 min.", "Our DFT code, r²SCAN+U+rVV10+SOC single point with band energies (14 atoms, 2×2×2 k-mesh, bands at 10 k-points): 3.2 min on 16 vCPUs (Intel Xeon).", "Together these used 6.6 vCPU-hours."]}}